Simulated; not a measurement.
{"material": "monolayer ZrNCl on NbSe₂", "family": "contacts to monolayer semiconductors", "design": {"channel": "ZrNCl", "contact": "NbSe2", "face": null}, "system": "monolayer ZrNCl on NbSe₂", "channel": "ZrNCl", "contact": "NbSe₂", "contact_structure": "2H", "contact_face": "(0001)", "method": "One unstrained sheet on a slab of the contact, relaxed in r²SCAN+rVV10 by our DFT code, with 0.1 eV of Gaussian smearing, from a structure that the learned potential PET-MAD had chosen and relaxed. The free sheet's HSE06 band edges, with spin–orbit shifts from r²SCAN in VASP, are placed by the electrostatic potential at the sheet's innermost atoms. The values are the cells' weighted mean.", "check_against_measurements": {"summary": "Against published spectra of 18 monolayers on clean conductors (such as those of Bruix et al.), hole barriers were 0.20 eV off (root mean square, and 0.64 at worst), and the change from one channel to another 0.13 eV off, while three monolayer transistors' electron barriers (Xing et al. and Liu et al.) were 0.16 to 0.63 eV under the calculated ones. The change from one contact to another is much less sure: in those spectra it was 0.23 eV off, no better than predicting no change (0.20), and in devices, mostly of thicker flakes that were calculated as one sheet, it was 0.34 eV off against 0.42, a gain that rests on one laboratory's series, with only 5 of 14 large calculated changes measured at half their size or more. One more measured contact gave no result, as its relaxation didn't settle. A later comparison, with one spectrum each of MoSSe, WSSe, PtTe₂, phosphorene, arsenene and PbI₂ (such as that of Sakano et al.), was worse: their hole barriers were 0.38 eV off (0.73 for phosphorene), and a change of channel 0.41 eV, against 0.73 for predicting none. Beyond those, only the dichalcogenides of Mo and W, PtSe₂, InSe and GaSe were compared. The other properties, the metallic compounds and most of the other contacts weren't.", "properties": {"electron barrier": {"bar": "missed, with an error of 0.23 eV in a change of contact in spectra, against 0.20 for predicting no change, though it met the bar in devices and, over all the spectra, for a change of channel", "least_change_taken_as_resolved": "0.45 eV"}, "hole barrier": {"bar": "missed, with an error of 0.23 eV in a change of contact in spectra, against 0.20 for predicting no change, though it met the bar in devices and, over all the spectra, for a change of channel", "least_change_taken_as_resolved": "0.45 eV"}}, "failed": {"a barrier's change between two contacts, against spectra": "an error in a change of 0.23 eV, against a bar of 0.40 and 0.20 for predicting no change, though it beat that against devices"}}, "limits": "This is an ideal, clean and static contact to an undoped sheet, unlike a metal that is evaporated straight onto one. The free sheet's edges are moved rigidly, which leaves out the contact's screening of the gap and the mixing of their states. Barriers read from transistors can be far lower. Only pure Fe, Co and Ni have spin, and no charge density wave is looked for, though a contact's free top layer can relax into one. The sheet can shift one thin slab's work function by up to about 0.3 eV.", "definitions": "The electron barrier is the sheet's conduction edge less the Fermi level, and the hole barrier the Fermi level less its valence edge. The spacing is between the two facing planes of atoms. The work of separation parts the two without letting either relax.", "free_sheet": {"structure": "β", "lattice_A": [3.604, 3.604], "ionisation_energy_eV": 7.379, "electron_affinity_eV": 4.498}, "values": {"electron_barrier_eV": 1.125, "hole_barrier_eV": 1.756, "work_function_of_slab_underside_eV": 5.778, "vacuum_level_change_on_adding_sheet_eV": -0.138, "rigid_work_of_separation_J_per_m2": 0.235, "spacing_between_outer_planes_A": 3.374}, "cells": [{"contact_thickness": "2 layers", "contact_strains": [-0.0011, -0.0011], "area_A2": 134.96, "weight": 1, "values": {"electron_barrier_eV": 1.125, "hole_barrier_eV": 1.756, "work_function_of_slab_underside_eV": 5.778, "vacuum_level_change_on_adding_sheet_eV": -0.138, "rigid_work_of_separation_J_per_m2": 0.235, "spacing_between_outer_planes_A": 3.374}, "largest_force_eV_per_A": 0.03, "structure_from_learned_potential": {"cell_A": [[0.0, 12.483, 0.0], [-10.811, -6.242, 0.0], [0.0, 0.0, 33.418]], "symbols": ["Zr", "Zr", "N", "N", "Cl", "Cl", "Zr", "Zr", "N", "N", "Cl", "Cl", "Zr", "Zr", "N", "N", "Cl", "Cl", "Zr", "Zr", "N", "N", "Cl", "Cl", "Zr", "Zr", "N", "N", "Cl", "Cl", "Zr", "Zr", "N", "N", "Cl", "Cl", "Zr", "Zr", "N", "N", "Cl", "Cl", "Zr", "Zr", "N", "N", "Cl", "Cl", "Zr", "Zr", "N", "N", "Cl", "Cl", "Zr", "Zr", "N", "N", "Cl", "Cl", "Zr", "Zr", "N", "N", "Cl", "Cl", "Zr", "Zr", "N", "N", "Cl", "Cl", "Se", "Se", "Se", "Se", "Se", "Se", "Se", "Se", "Se", "Se", "Se", "Se", "Se", "Nb", "Nb", "Nb", "Nb", "Nb", "Nb", "Nb", "Nb", "Nb", "Nb", "Nb", "Nb", "Nb", "Se", "Se", "Se", "Se", "Se", "Se", "Se", "Se", "Se", "Se", "Se", "Se", "Se", "Se", "Se", "Se", "Se", "Se", "Se", "Se", "Se", "Se", "Se", "Se", "Se", "Se", "Nb", "Nb", "Nb", "Nb", "Nb", "Nb", "Nb", "Nb", "Nb", "Nb", "Nb", "Nb", "Nb", "Se", "Se", "Se", "Se", "Se", "Se", "Se", "Se", "Se", "Se", "Se", "Se", "Se"], "positions_A": [[-19.61, 3.205, 24.614], [-17.809, 4.247, 21.994], [-19.61, 3.204, 22.443], [-17.809, 4.245, 24.16], [-19.614, 5.286, 26.418], [-19.605, 5.284, 20.197], [-16.006, 3.207, 24.612], [-14.207, 4.249, 21.99], [-16.006, 3.206, 22.441], [-14.206, 4.248, 24.157], [-16.01, 5.287, 26.417], [-16.003, 5.296, 20.194], [-17.809, 6.328, 24.615], [-16.009, 7.37, 21.995], [-17.809, 6.327, 22.447], [-16.007, 7.369, 24.16], [-17.813, 8.409, 26.418], [-17.815, 8.411, 20.2], [-19.614, 9.45, 24.614], [-17.813, 10.488, 21.992], [-19.615, 9.448, 22.444], [-17.812, 10.488, 24.159], [-19.616, 11.528, 26.417], [-19.619, 11.526, 20.183], [-14.205, 6.33, 24.613], [-12.405, 7.369, 21.989], [-14.205, 6.33, 22.442], [-12.403, 7.368, 24.158], [-14.208, 8.41, 26.417], [-14.207, 8.419, 20.187], [-16.008, 9.451, 24.613], [-14.207, 10.489, 21.989], [-16.009, 9.451, 22.443], [-14.205, 10.488, 24.157], [-16.01, 11.529, 26.415], [-16.014, 11.533, 20.183], [-17.81, 12.57, 24.612], [-16.01, 13.609, 21.988], [-17.811, 12.568, 22.44], [-16.009, 13.608, 24.156], [-17.812, 14.647, 26.416], [-17.803, 14.651, 20.185], [-10.603, 6.328, 24.613], [-8.802, 7.367, 21.99], [-10.604, 6.327, 22.44], [-8.802, 7.365, 24.158], [-10.604, 8.407, 26.417], [-10.597, 8.407, 20.18], [-12.403, 9.449, 24.613], [-10.602, 10.487, 21.992], [-12.403, 9.448, 22.441], [-10.601, 10.486, 24.159], [-12.407, 11.529, 26.416], [-12.403, 11.526, 20.184], [-14.206, 12.57, 24.61], [-12.406, 13.609, 21.99], [-14.207, 12.569, 22.438], [-12.405, 13.609, 24.157], [-14.21, 14.649, 26.415], [-14.205, 14.651, 20.18], [-10.604, 12.569, 24.614], [-8.802, 13.608, 21.996], [-10.603, 12.566, 22.444], [-8.802, 13.608, 24.161], [-10.608, 14.65, 26.417], [-10.608, 14.642, 20.191], [-12.406, 15.691, 24.612], [-10.606, 16.73, 21.99], [-12.406, 15.69, 22.44], [-10.605, 16.73, 24.158], [-12.408, 17.771, 26.417], [-12.408, 17.775, 20.18], [0.004, 0.003, 16.73], [-0.831, 3.372, 16.722], [-3.331, 0.952, 16.714], [-5.834, -1.438, 16.692], [-8.323, -3.832, 16.716], [-1.656, 6.736, 16.716], [-4.153, 4.314, 16.715], [-6.65, 1.916, 16.681], [-9.146, -0.463, 16.686], [-2.497, 10.086, 16.717], [-4.993, 7.685, 16.718], [-7.473, 5.279, 16.711], [-9.966, 2.89, 16.701], [-1.382, 1.441, 15.062], [-2.217, 4.807, 15.054], [-4.699, 2.398, 15.036], [-7.206, -0.002, 15.014], [-9.708, -2.402, 15.044], [-3.05, 8.162, 15.053], [-5.534, 5.763, 15.05], [-8.036, 3.371, 15.03], [-10.54, 0.973, 15.033], [-3.878, -0.962, 15.042], [-6.382, -3.368, 15.044], [-8.872, 6.722, 15.057], [-0.554, 10.571, 15.054], [-0.002, 0.005, 13.39], [-0.84, 3.36, 13.388], [-3.318, 0.957, 13.381], [-5.819, -1.45, 13.371], [-8.324, -3.845, 13.383], [-1.672, 6.724, 13.38], [-4.154, 4.325, 13.381], [-6.648, 1.927, 13.368], [-9.16, -0.48, 13.371], [-2.494, 10.081, 13.385], [-4.99, 7.682, 13.382], [-7.482, 5.293, 13.382], [-9.985, 2.892, 13.375], [-1.94, -0.48, 10.328], [-2.772, 2.881, 10.328], [-5.267, 0.48, 10.328], [-7.762, -1.92, 10.328], [-10.256, -4.321, 10.328], [-3.604, 6.242, 10.328], [-6.098, 3.841, 10.328], [-8.593, 1.44, 10.328], [-0.277, 5.281, 10.328], [-4.435, 9.603, 10.328], [-6.93, 7.202, 10.328], [-9.425, 4.801, 10.328], [-1.109, 8.642, 10.328], [-1.386, 1.44, 8.672], [-2.218, 4.801, 8.672], [-4.712, 2.401, 8.672], [-7.207, 0.0, 8.672], [-9.702, -2.401, 8.672], [-3.049, 8.162, 8.672], [-5.544, 5.762, 8.672], [-8.039, 3.361, 8.672], [-10.534, 0.96, 8.672], [-3.881, -0.96, 8.672], [-6.376, -3.361, 8.672], [-8.87, 6.722, 8.672], [-0.554, 10.563, 8.672], [-1.94, -0.48, 7.0], [-2.772, 2.881, 7.0], [-5.267, 0.48, 7.0], [-7.762, -1.92, 7.0], [-10.256, -4.321, 7.0], [-3.604, 6.242, 7.0], [-6.098, 3.841, 7.0], [-8.593, 1.44, 7.0], [-0.277, 5.281, 7.0], [-4.435, 9.603, 7.0], [-6.93, 7.202, 7.0], [-9.425, 4.801, 7.0], [-1.109, 8.642, 7.0]]}, "structure_after_dft": {"cell_A": [[0.0, 12.483, 0.0], [-10.811, -6.242, 0.0], [0.0, 0.0, 33.418]], "symbols": ["Zr", "Zr", "N", "N", "Cl", "Cl", "Zr", "Zr", "N", "N", "Cl", "Cl", "Zr", "Zr", "N", "N", "Cl", "Cl", "Zr", "Zr", "N", "N", "Cl", "Cl", "Zr", "Zr", "N", "N", "Cl", "Cl", "Zr", "Zr", "N", "N", "Cl", "Cl", "Zr", "Zr", "N", "N", "Cl", "Cl", "Zr", "Zr", "N", "N", "Cl", "Cl", "Zr", "Zr", "N", "N", "Cl", "Cl", "Zr", "Zr", "N", "N", "Cl", "Cl", "Zr", "Zr", "N", "N", "Cl", "Cl", "Zr", "Zr", "N", "N", "Cl", "Cl", "Se", "Se", "Se", "Se", "Se", "Se", "Se", "Se", "Se", "Se", "Se", "Se", "Se", "Nb", "Nb", "Nb", "Nb", "Nb", "Nb", "Nb", "Nb", "Nb", "Nb", "Nb", "Nb", "Nb", "Se", "Se", "Se", "Se", "Se", "Se", "Se", "Se", "Se", "Se", "Se", "Se", "Se", "Se", "Se", "Se", "Se", "Se", "Se", "Se", "Se", "Se", "Se", "Se", "Se", "Se", "Nb", "Nb", "Nb", "Nb", "Nb", "Nb", "Nb", "Nb", "Nb", "Nb", "Nb", "Nb", "Nb", "Se", "Se", "Se", "Se", "Se", "Se", "Se", "Se", "Se", "Se", "Se", "Se", "Se"], "positions_A": [[-19.614, 3.204, 24.551], [-17.811, 4.246, 21.931], [-19.612, 3.202, 22.383], [-17.812, 4.245, 24.097], [-19.615, 5.285, 26.354], [-19.605, 5.277, 20.138], [-16.009, 3.206, 24.549], [-14.208, 4.248, 21.927], [-16.008, 3.206, 22.381], [-14.209, 4.248, 24.095], [-16.01, 5.287, 26.354], [-16.002, 5.299, 20.135], [-17.812, 6.327, 24.552], [-16.011, 7.369, 21.932], [-17.812, 6.327, 22.386], [-16.01, 7.369, 24.098], [-17.813, 8.408, 26.354], [-17.824, 8.411, 20.142], [-19.618, 9.448, 24.551], [-17.816, 10.488, 21.93], [-19.62, 9.447, 22.384], [-17.816, 10.488, 24.096], [-19.616, 11.528, 26.354], [-19.626, 11.523, 20.123], [-14.208, 6.328, 24.551], [-12.407, 7.368, 21.926], [-14.207, 6.331, 22.383], [-12.406, 7.368, 24.096], [-14.208, 8.409, 26.354], [-14.212, 8.421, 20.124], [-16.012, 9.45, 24.55], [-14.209, 10.488, 21.926], [-16.013, 9.451, 22.383], [-14.208, 10.488, 24.095], [-16.011, 11.529, 26.352], [-16.02, 11.534, 20.123], [-17.814, 12.569, 24.549], [-16.011, 13.609, 21.925], [-17.814, 12.569, 22.381], [-16.011, 13.609, 24.094], [-17.812, 14.648, 26.353], [-17.802, 14.648, 20.124], [-10.606, 6.327, 24.55], [-8.804, 7.365, 21.926], [-10.607, 6.327, 22.381], [-8.805, 7.365, 24.096], [-10.605, 8.407, 26.354], [-10.598, 8.403, 20.119], [-12.407, 9.447, 24.55], [-10.604, 10.485, 21.929], [-12.406, 9.447, 22.381], [-10.604, 10.486, 24.096], [-12.408, 11.528, 26.353], [-12.406, 11.519, 20.124], [-14.21, 12.568, 24.548], [-12.408, 13.608, 21.926], [-14.21, 12.568, 22.378], [-12.408, 13.608, 24.094], [-14.21, 14.649, 26.352], [-14.207, 14.648, 20.119], [-10.607, 12.567, 24.551], [-8.805, 13.607, 21.934], [-10.607, 12.565, 22.383], [-8.805, 13.608, 24.099], [-10.608, 14.649, 26.354], [-10.615, 14.636, 20.129], [-12.408, 15.689, 24.549], [-10.608, 16.73, 21.927], [-12.409, 15.689, 22.38], [-10.608, 16.73, 24.096], [-12.408, 17.77, 26.354], [-12.411, 17.774, 20.119], [-0.015, -0.019, 16.746], [-0.85, 3.392, 16.808], [-3.325, 0.944, 16.724], [-5.826, -1.441, 16.726], [-8.32, -3.797, 16.759], [-1.662, 6.721, 16.809], [-4.134, 4.322, 16.809], [-6.615, 1.91, 16.715], [-9.147, -0.458, 16.702], [-2.507, 10.05, 16.777], [-4.99, 7.686, 16.759], [-7.466, 5.322, 16.729], [-9.928, 2.88, 16.716], [-1.345, 1.533, 15.099], [-2.234, 4.83, 15.088], [-4.654, 2.499, 15.075], [-7.21, -0.007, 15.052], [-9.794, -2.429, 15.083], [-3.009, 8.097, 15.089], [-5.455, 5.729, 15.087], [-7.966, 3.39, 15.07], [-10.635, 0.95, 15.074], [-3.845, -0.98, 15.079], [-6.351, -3.391, 15.08], [-8.912, 6.798, 15.096], [-0.604, 10.508, 15.094], [-0.018, -0.019, 13.463], [-0.854, 3.381, 13.387], [-3.313, 0.951, 13.455], [-5.809, -1.448, 13.418], [-8.319, -3.807, 13.426], [-1.672, 6.712, 13.372], [-4.134, 4.333, 13.372], [-6.616, 1.923, 13.415], [-9.157, -0.473, 13.436], [-2.5, 10.049, 13.412], [-4.985, 7.684, 13.429], [-7.474, 5.335, 13.452], [-9.945, 2.883, 13.449], [-1.94, -0.48, 10.382], [-2.772, 2.881, 10.382], [-5.267, 0.48, 10.382], [-7.762, -1.92, 10.382], [-10.256, -4.321, 10.382], [-3.604, 6.242, 10.382], [-6.098, 3.841, 10.382], [-8.593, 1.44, 10.382], [-0.277, 5.281, 10.382], [-4.435, 9.603, 10.382], [-6.93, 7.202, 10.382], [-9.425, 4.801, 10.382], [-1.109, 8.642, 10.382], [-1.386, 1.44, 8.726], [-2.218, 4.801, 8.726], [-4.712, 2.401, 8.726], [-7.207, 0.0, 8.726], [-9.702, -2.401, 8.726], [-3.049, 8.162, 8.726], [-5.544, 5.762, 8.726], [-8.039, 3.361, 8.726], [-10.534, 0.96, 8.726], [-3.881, -0.96, 8.726], [-6.376, -3.361, 8.726], [-8.87, 6.722, 8.726], [-0.554, 10.563, 8.726], [-1.94, -0.48, 7.054], [-2.772, 2.881, 7.054], [-5.267, 0.48, 7.054], [-7.762, -1.92, 7.054], [-10.256, -4.321, 7.054], [-3.604, 6.242, 7.054], [-6.098, 3.841, 7.054], [-8.593, 1.44, 7.054], [-0.277, 5.281, 7.054], [-4.435, 9.603, 7.054], [-6.93, 7.202, 7.054], [-9.425, 4.801, 7.054], [-1.109, 8.642, 7.054]]}}], "notes_on_the_results": {"notes": ["the contact's top layer has distorted, by up to 0.11 Å, as in a charge density wave that fits this cell or by the sheet's pull, while the slab's bottom was held flat, so the barriers and the step in the vacuum level include any change that this makes in the contact"]}, "run_times": ["starting structure from the learned potential PET-MAD (150 atoms): 58 s on 16 vCPUs (AMD EPYC).", "r²SCAN+rVV10 relaxation in our DFT code (150 atoms): 3,049 s on 60 vCPUs (AMD EPYC).", "r²SCAN+rVV10 single point in our DFT code (150 atoms): 258 s on 60 vCPUs (AMD EPYC).", "r²SCAN+rVV10 single points on the whole and its two parts in our DFT code (150 atoms): 259 s on 60 vCPUs (AMD EPYC)."]}